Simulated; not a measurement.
{"formula": "Sm2Co3Ge5", "space_group": "Ibam", "property": "orbital make-up of the electronic states", "method": {"name": "r²SCAN, with Löwdin's projections of the states", "program": "our DFT code", "known_error": "In our tests on 61 crystals, our DFT code and VASP agreed within 0.05 eV on a centre and 1 point on a share nine times in ten, but another choice of orbitals often changes a share by 10 to 60% of itself, and typically moves a centre by 0.1 eV, or by 0.3 for an early metal's d and 0.7 for a metal's p."}, "notes": ["Our DFT code projects the states on free atoms' orbitals, made orthogonal by Löwdin's method, and our own script averages over energy, so counts and shares are approximate.", "A shell's centre is the mean energy of the middle 80% of its filled states, over all its element's atoms, and its marks are the means around their 10% and 90% points. Its count includes its share of the bonds, so a formally empty shell has one too.", "Energies are from the Fermi level, and states are counted down to −12 eV, or −17 for Sm 5d, Ge 4s and Ge 4p. A shell may have gaps between its marks, so its centre is a mean and needn't be a level. Weight in a distant band can pull a mark far out, and the centre too.", "Densities of states are of both spins, and are converged to about 5%, except beside narrow peaks and in dips. Those at the Fermi level are averaged over about 0.1 eV, so beside a steep edge they take in its tail.", "The rest of the states lies in shells that aren't named, such as most elements' outer s, or in no orbital, as between the atoms. Most metals' empty p shells aren't projected on, so their neighbours' counts and shares take in part of that weight.", "The d shell of Sm is wide enough to take in part of the neighbours' states, so its weight in the filled states and at the Fermi level can be too high.", "The remaining notes are on the crystal's structure and ground state.", "Sm is calculated as trivalent, with its 4f electrons held in the core, so their moment and levels are left out. Its PAW file is pslibrary's, regenerated with an added f projector that was set by agreement with VASP.", "r²SCAN can give a metal moments that are too large, or that the real one lacks, and can choose the wrong order."], "caution": "The crystal's structure or ground state is in some doubt; see the notes after the results.", "structure": {"cell": {"a": 9.666, "b": 11.714, "c": 5.836}, "sites": [["Sm", "8j", 0.2366, 0.3658, 0], ["Co", "4a", 0, 0, 0.25], ["Co", "8j", 0.1066, 0.6375, 0], ["Ge", "4b", 0.5, 0, 0.25], ["Ge", "8g", 0, 0.2321, 0.25], ["Ge", "8j", 0.1599, 0.097, 0]], "relaxed_in": "r²SCAN", "starting_structure": "a calculated one from the Materials Project"}, "values": {"filled_shells": {"Sm 5d": {"electrons_per_atom": 2.4, "centre_eV": -2.9, "lower_mark_eV": -8.6, "upper_mark_eV": -0.5}, "Co 3d": {"electrons_per_atom": 8.0, "centre_eV": -1.65, "lower_mark_eV": -3.4, "upper_mark_eV": -0.6}, "Ge 4s": {"electrons_per_atom": 1.4, "centre_eV": -8.92, "lower_mark_eV": -11.5, "upper_mark_eV": -4.5}, "Ge 4p": {"electrons_per_atom": 2.8, "centre_eV": -3.45, "lower_mark_eV": -7.4, "upper_mark_eV": -1.0}}, "states_at_the_fermi_level_per_eV_per_atom": 0.49, "mean_states_per_eV_per_atom_in_ranges_from_the_fermi_level": {"−1.5 to 0 eV": 1.12, "−0.3 to 0 eV": 0.53, "0 to 0.3 eV": 0.37, "0 to 1.5 eV": 0.34}, "shares_at_the_fermi_level_percent": {"Co 3d": 48, "Ge 4p": 24, "Sm 5d": 20, "Ge 4s": 3, "the rest": 5}, "states_at_the_fermi_level_per_eV_per_atom_of_its_element": {"Sm 5d": 0.5, "Co 3d": 0.79, "Ge 4s": 0.028, "Ge 4p": 0.24}}, "ground_state": {"method": "r²SCAN", "program": "our DFT code", "energy_above_hull_meV_per_atom": 0, "magnetic_order_without_4f_moments": "ferromagnetic", "kind_of_order_is_decided_in_this_method": false}, "notes_on_the_results": {"notes": ["Within 1.5 eV of the Fermi level the density of states, per eV and atom and averaged over about 0.1 eV, is highest (1.89) at −1.30 eV. It stays above half of that from −2.12 to −0.68 eV, which reaches beyond those 1.5 eV. Within 1.5 eV of the Fermi level it is lowest (0.26) at +0.35 eV.", "The remaining notes are on the crystal's structure and ground state.", "The crystal's relaxation began in space group C2/c with 20 atoms in the primitive cell, and ended within 0.03 Å of the higher symmetry of space group Ibam.", "The magnetic order is undecided, since the lowest states are too close to rank with confidence."]}, "run_times": {"this_property": ["Our DFT code, r²SCAN single point with density of states (20 atoms, 175 k-points, 1,053-point k-mesh for the density of states, spin-polarised): 12 min on 16 vCPUs (AMD EPYC)."]}}